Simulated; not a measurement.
{"formula": "Y2Fe3Si5", "space_group": "P4/mnc", "property": "surface energy and work function", "of": {"face": "(1 1 0)", "terminations": ["half a plane of Y, with Si at 0.17 Å beneath it as cut", "half a plane of Y, with Fe at 0.74 Å beneath it as cut"]}, "method": {"name": "r²SCAN on a slab", "program": "dft", "known_error": "In our r²SCAN tests on four faces of Fe and Ni, work functions were 0.25 to 1.0 eV too low, and Fe's mean surface energy matched measurement; other magnets' are untested."}, "notes": ["The surface stress is rough: in our test on one face of a metal, it went from 0.8 to 1.9 N/m with the mesh and the thickness.", "The moments are sizes, for each element's outermost atoms, however deep those lie. Each is within a sphere whose radius is about 0.4 of its atom's shortest bond, so a change in that bond at the face changes the value by that alone.", "The cut leaves half of one plane on each side, and a face that ends in a whole plane can have very different values.", "The slab's two sides differ, so its energy and stress are their means, and any pair of numbers is in the order of the terminations.", "The slab is bare and stoichiometric. A learned potential (PET-OMat) chose its cut and starting positions, from which r²SCAN relaxed it, with its middle held. A reconstruction may have been missed, and no other thickness was tried.", "The remaining notes are on the crystal's structure and ground state.", "r²SCAN puts the magnetic metals Cr, Fe and Co too low in energy beside many of their compounds, so one that has been made can seem unstable, most of all where that element is among its competing phases.", "r²SCAN can give a metal moments that are too large, or that the real one lacks, and can choose the wrong order."], "caution": "Some of these results are doubtful; see the notes after them.", "structure": {"cell": {"a": 10.304, "c": 5.504}, "sites": [["Y", "8h", 0.0689, 0.2371, 0], ["Fe", "4d", 0, 0.5, 0.25], ["Fe", "8h", 0.3539, 0.6241, 0], ["Si", "4e", 0, 0, 0.2756], ["Si", "8g", 0.1777, 0.6777, 0.25], ["Si", "8h", 0.1785, 0.4802, 0]], "relaxed_in": "r²SCAN", "starting_structure": "a calculated one from the Materials Project", "slab": {"atoms": 80, "thickness_A": 14.6, "surface_cell": {"a": 5.5, "b": 14.57, "gamma": 90.0}}}, "values": {"mean_surface_energy_J_per_m2": 1.84, "work_function_eV": [3.66, 3.23], "mean_tensile_surface_stress_averaged_over_directions_N_per_m": 1.4, "outer_atoms_move_out_from_slab_middle_A": [{"Y": -0.15}, {"Y": -0.03}], "moment_within_spheres_of_topmost_atoms_μB": [{"Fe": 0.97}, {"Fe": 2.35}], "their_moment_within_spheres_in_the_crystal_μB": [{"Fe": 0.86}, {"Fe": 0.92}]}, "ground_state": {"method": "r²SCAN", "program": "dft", "energy_above_hull_meV_per_atom": 6, "magnetic_order": "antiferromagnetic"}, "notes_on_the_results": {"notes": ["The slab was started in the crystal's magnetic order, and no other was tried, but the spins of some Fe atoms near a face turned over.", "The cut breaks 21.2 Y–Si (2.75 to 3.02 Å), 12.5 Fe–Si (2.33 to 2.59 Å), 5.0 Fe–Fe (2.79 Å), 5.0 Si–Si (2.46 Å), 5.0 Y–Fe (3.09 to 3.12 Å) and 5.0 Y–Y (3.60 Å) bonds per nm², for the two new faces together.", "Another cut of this face gives 1.84 J/m², as the mean of its two sides."]}, "run_times": {"this_property": ["The learned potential PET-OMat, first guess at the structure, which DFT may not use (80 atoms): 8 s on 4 vCPUs (Intel Xeon).", "The learned potential PET-OMat, screening and relaxations of candidate slabs, 2 runs (at most 96 atoms): 95 s (2 faces) and 2.1 min (1 face) on 16 vCPUs (AMD EPYC).", "r²SCAN relaxation in a fixed cell, 3 runs (80 atoms, spin-polarised, cell with vacuum): from 6.7 min (21 k-points, 6 steps) to 20 min (21 k-points, 10 steps) on 16 vCPUs (AMD EPYC), summing to 36 min.", "r²SCAN single point, 5 runs (80 atoms, spin-polarised): from 3.8 min (200 k-points) to 9.7 min (40 k-points, cell with vacuum) on 16 vCPUs (AMD EPYC), summing to 32 min.", "Together these used 19 vCPU-hours.", "These runs were for 3 cuts of its faces together."]}}